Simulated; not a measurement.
{"formula": "Ti2CAs", "space_group": "P6_3/mmc", "property": "Bader charges", "method": {"name": "r²SCAN, with Bader's analysis of the density", "program": "our DFT code", "known_error": "In our tests on over 100 crystals, our DFT code's and VASP's mean charges of an element differed by 0.01 e in the median, and by about 0.3 e at most, in perchlorates, where our DFT code's match a calculation with all the electrons."}, "notes": ["A Bader charge is not an oxidation state: in a salt it's usually smaller, and in an alloy it also counts how the atoms share the space.", "Our own script averages the atoms' charges, and gives any maximum of the density on a bond between two like atoms of a non-metal or metalloid to those atoms.", "Electrons between the atoms, as in an electride, count as an atom's unless the density has a maximum there."], "structure": {"cell": {"a": 3.204, "c": 11.931}, "sites": [["Ti", "4f", "1/3", "2/3", 0.5951], ["C", "2a", 0, 0, 0], ["As", "2c", "1/3", "2/3", 0.25]], "relaxed_in": "r²SCAN", "starting_structure": "a calculated one, made by putting other elements into a structure from the Materials Project or the Crystallography Open Database and relaxing it with the learned potential PET-OMat"}, "values": {"mean_charges_e": {"Ti": 1.59, "C": -2.01, "As": -1.18}, "mean_basin_volumes_Å3": {"Ti": 9.0, "C": 13.8, "As": 21.2}}, "ground_state": {"method": "r²SCAN", "program": "our DFT code", "energy_above_hull_meV_per_atom": 14, "magnetic_order": "none"}, "run_times": {"this_property": ["Our DFT code, r²SCAN single point with Bader charges (8 atoms, 1,125 k-points): 19 s on 4 vCPUs (AMD EPYC)."]}}